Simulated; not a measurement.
{"formula": "Tl3SbS3", "space_group": "R3m", "property": "band gap", "method": {"name": "HSE06, without phonons or spin–orbit coupling, but for the values that name the coupling", "program": "dft", "known_error": "In our tests on 56 compounds of Tl, Pb or Bi, HSE06 without spin–orbit coupling missed the measured gap by 0.5 eV on average, and was usually too wide."}, "notes": ["The change that spin–orbit coupling makes to the gap is from HSE06 made self-consistent with it.", "In our tests on 16 gaps under 4 eV, HSE06 with the coupling was 0.2 eV narrower than measured on average, and it can be 1 eV narrower in an ionic crystal.", "Coordinates of k are in the reciprocal axes of the conventional cell."], "values": {"band_gap_eV": 1.93, "gap_type": "direct", "valence_top_at": "zone-boundary point k = (0, 1, 0.5)", "conduction_bottom_at": "zone-boundary point k = (0, 1, 0.5)", "least_direct_gap_eV": 1.93, "band_gap_with_spin_orbit_eV": 1.58, "gap_type_with_spin_orbit": "indirect", "least_direct_gap_with_spin_orbit_eV": 1.82}, "measured": ["Measured: band gap 1.48 eV (direct).", "Measured: band gap 1.8 eV."], "structure": {"cell": {"a": 9.525, "c": 7.39}, "sites": [["Tl", "9b", 0.128, 0.872, 0], ["Sb", "3a", 0, 0, 0.5694], ["S", "9b", 0.13, 0.87, 0.411]], "relaxed_in": "r²SCAN+rVV10", "starting_structure": "a calculated one from the Materials Project"}, "ground_state": {"method": "r²SCAN+rVV10", "program": "dft", "energy_above_hull_meV_per_atom": 0, "band_gap_eV": 1.59, "band_gap_with_spin_orbit_eV": 1.27, "magnetic_order": "none"}, "run_times": {"this_property": ["HSE06 single point with band energies, 2 runs (7 atoms): 15 s (3×3×3 k-mesh, bands at 2 k-points) and 22 s (54 k-points, bands at 4 k-points) on 16 vCPUs (AMD EPYC).", "HSE06+SOC single point with band energies (7 atoms, 3×3×3 k-mesh, bands at 2 k-points): 58 s on 16 vCPUs (AMD EPYC).", "Together these used 25 vCPU-minutes."]}}